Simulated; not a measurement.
{"formula": "BaPd3Cu2", "space_group": "P6/mmm", "property": "surface energy and work function", "of": {"face": "(1 0 -1 0)", "termination": "half a plane of BaPd, with Cu at 1.61 Å beneath it as cut"}, "method": {"name": "r²SCAN on a slab", "program": "dft", "known_error": "In our r²SCAN tests, work functions were 0.2 eV too low on average and up to 0.7 (37 faces of 16 crystals), and five elements' mean surface energies within 21% of measurement; compounds' are untested."}, "notes": ["The surface stress is rough: in our test on one face of a metal, it went from 0.8 to 1.9 N/m with the mesh and the thickness.", "The cut leaves half of one plane on each side, and a face that ends in a whole plane can have very different values.", "The cut breaks 26.6 Ba–Pd (3.44 Å), 13.3 Ba–Cu (3.22 Å), 8.9 Pd–Cu (2.59 Å), 8.9 Pd–Pd (2.79 Å), 4.4 Ba–Ba (4.05 Å) and 4.4 Cu–Cu (3.22 Å) bonds per nm², for the two new faces together.", "The slab is bare and stoichiometric. A learned potential (PET-OMat) chose its cut and starting positions, from which r²SCAN relaxed it. A reconstruction may have been missed, and no other thickness was tried."], "values": {"surface_energy_J_per_m2": 1.21, "work_function_eV": 2.5, "tensile_surface_stress_averaged_over_directions_N_per_m": 1.8, "outer_atoms_move_out_from_slab_middle_A": {"Ba": -0.32, "Pd": -0.18}}, "structure": {"cell": {"a": 5.571, "c": 4.048}, "sites": [["Ba", "1a", 0, 0, 0], ["Pd", "3g", 0.5, 0, 0.5], ["Cu", "2c", "1/3", "2/3", 0]], "relaxed_in": "r²SCAN", "starting_structure": "a calculated one from the Alexandria database", "slab": {"atoms": 36, "thickness_A": 14.5, "surface_cell": {"a": 6.89, "b": 6.89, "gamma": 72.0}}}, "ground_state": {"method": "r²SCAN", "program": "dft", "energy_above_hull_meV_per_atom": 0, "magnetic_order": "none"}, "notes_on_the_results": {"notes": ["Another cut of this face gives 1.32 J/m², as the mean of its two sides."]}, "run_times": {"this_property": ["The learned potential PET-OMat, first guess at the structure, which DFT may not use (6 atoms): 8 s on 4 vCPUs (AMD EPYC).", "The learned potential PET-OMat, screening and relaxations of candidate slabs, 3 runs (at most 112 atoms): from 35 s (1 face) to 2.8 min (12 faces) on 16 vCPUs (Intel Xeon), summing to 4.4 min.", "r²SCAN relaxation in a fixed cell, 7 runs (cell with vacuum): from 32 s (24 atoms, 49 k-points, 4 steps) to 10 min (60 atoms, 24 k-points, 5 steps) on 16 vCPUs (Intel Xeon), summing to 22 min.", "r²SCAN single point, 10 runs: from 38 s (12 atoms, 896 k-points) to 4.7 min (60 atoms, 48 k-points, cell with vacuum) on 16 vCPUs, summing to 18 min.", "r²SCAN single point, 3 runs (6 atoms): from 20 s (1,700 k-points) to 1.8 min (2,100 k-points) on 4 vCPUs (Intel Xeon), summing to 3.9 min.", "Together these used 12 vCPU-hours.", "These runs were for 7 cuts of its faces together."]}}